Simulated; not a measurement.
{"formula": "GeNb2O6", "space_group": "Cc", "property": "spontaneous polarisation and its reversal", "method": {"name": "r²SCAN, by the Berry phase along a path from a relaxed non-polar structure, at 0 K", "program": "The DFT code, with our own scripts for that structure, the path, the branch and the barrier", "known_error": "In our tests on 22 ferroelectric phases, the polarisation at 0 K was typically 28% from the one measured at finite temperature and usually too high, by half or more in all five with barriers under 5 meV per atom. At worst it was 6.6 times the measured one in SrBi₂Ta₂O₉ and 3.5 times in Sn₂P₂S₆, or 1.9 and 2.3 times other published values, which we took up only after seeing those misses. No measurement tests the barrier or the field."}, "notes": ["The polarisation is the change from the reference, a non-polar structure halfway to the reversed crystal, on the one branch that the Berry phase follows over 6 points of a path from there to the crystal, which are interpolated and not relaxed. It is the charge that this route carries, and one that moves other atoms, or turns whole molecules, can give another size or the opposite sign.", "The components add as vectors along the cell's oblique axes, and so aren't projections.", "The reference was relaxed with its symmetry held, and is given with its own axes, origin and order of sites.", "The shifts of the crystal's sites run from the reference to the crystal, and are measured from the mean of the O atoms.", "The reference is the top of the path. Another route could be easier.", "The ideal field comes from the path's steepest slope of the energy against the polarisation, with the whole crystal turning over at once. Real crystals switch at far lower fields, by moving the walls between domains, if they don't break down first.", "The remaining notes are on the crystal's structure and ground state.", "The gap in r²SCAN is typically 20 to 30% too narrow, by our tests."], "values": {"spontaneous_polarisation_μC_per_cm2": 34.6, "switching_barrier_upper_bound_meV_per_atom": 6.1, "polar_well_depth_upper_bound_meV_per_atom": 6.1, "ideal_switching_field_upper_bound_MV_per_cm": 3.4, "its_components_along_the_axes_μC_per_cm2": {"a": 22.6, "c": 26.1}, "quanta_between_branches_μC_per_cm2": {"a": 118, "c": 39.0}, "shifts_along_the_polarisation_Å": {"Ge": 0.35, "Nb1": 0.09, "Nb2": 0.08, "O1": 0.02, "O2": 0.01, "O3": 0.02, "O4": 0.0, "O5": 0.02, "O6": -0.07}, "reference_band_gap_eV": 2.11, "reference_energy_above_the_crystal_meV_per_atom": 6.1, "reference_structure": {"space_group": "C2/c", "cell": {"a": 16.798, "b": 4.886, "c": 5.552, "beta": 90.5}, "sites": [["Ge", "4e", 0, 0.1833, 0.25], ["Nb", "8f", 0.1682, 0.2431, 0.6786], ["O", "8f", 0.0685, 0.0801, 0.6005], ["O", "8f", 0.142, 0.4567, 0.9356], ["O", "8f", 0.2183, 0.0633, 0.3498]]}}, "structure": {"cell": {"a": 16.863, "b": 4.877, "c": 5.574, "beta": 90}, "sites": [["Ge", "4a", 0, 0.1894, 0], ["Nb", "4a", 0.1627, 0.2457, 0.3804], ["Nb", "4a", 0.3255, 0.2567, 0.0233], ["O", "4a", 0.0599, 0.0771, 0.2945], ["O", "4a", 0.1321, 0.4588, 0.6308], ["O", "4a", 0.2084, 0.0611, 0.0457], ["O", "4a", 0.2714, 0.4372, 0.3423], ["O", "4a", 0.3483, 0.0415, 0.7599], ["O", "4a", 0.4214, 0.4251, 0.0756]], "relaxed_in": "r²SCAN", "starting_structure": "a guess, made by putting other elements into another crystal's structure, and relaxing or resizing it with learned potentials"}, "ground_state": {"method": "r²SCAN", "program": "dft", "energy_above_hull_meV_per_atom": 17, "magnetic_order": "none"}, "notes_on_the_results": {"notes": ["The path has a gap at every point that was calculated."]}, "run_times": {"this_property": ["r²SCAN relaxation (18 atoms, 36 k-points, 8 steps): 34 s on 16 vCPUs (AMD EPYC).", "r²SCAN single point (18 atoms, 192 k-points): 11 s on 16 vCPUs (AMD EPYC).", "r²SCAN single point with band energies (18 atoms, 36 k-points, bands at 94 k-points): 11 s on 16 vCPUs (AMD EPYC).", "r²SCAN single point with band energies (18 atoms, 36 k-points, bands at 29 k-points): 24 s on 4 vCPUs (Intel Xeon).", "r²SCAN single point with Berry-phase polarisation, 6 runs (18 atoms, 180 k-points): 34 to 65 s each on 16 vCPUs, summing to 4.4 min.", "Together these used 87 vCPU-minutes."]}}